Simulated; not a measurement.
{"formula": "Zn2Te2O7", "space_group": "P1", "property": "Bader charges", "method": {"name": "r²SCAN, with Bader's analysis of the density", "program": "our DFT code", "known_error": "In our tests on over 100 crystals, our DFT code's and VASP's mean charges of an element differed by 0.01 e in the median, and by about 0.3 e at most, in perchlorates, where our DFT code's match a calculation with all the electrons."}, "notes": ["Sites are numbered by element in the order of the structure's list, and are given only where an element's atoms differ by 0.05 e or more.", "A Bader charge is not an oxidation state: in a salt it's usually smaller, and in an alloy it also counts how the atoms share the space.", "Our own script averages the atoms' charges, and gives any maximum of the density on a bond between two like atoms of a non-metal or metalloid to those atoms.", "The values leave out spin–orbit coupling.", "The remaining notes are on the crystal's structure and ground state.", "The gap of an oxide of Zn, Cd, In or tetravalent Sn in r²SCAN is often half the real one."], "structure": {"cell": {"a": 5.265, "b": 5.354, "c": 10.575, "alpha": 97.47, "beta": 90.92, "gamma": 93.47}, "sites": [["Zn", "1a", 0, 0, 0], ["Zn", "1a", 0.1042, 0.6268, 0.2624], ["Zn", "1a", 0.4965, 0.0286, 0.7949], ["Zn", "1a", 0.6152, 0.7239, 0.4783], ["Te", "1a", 0.194, 0.0957, 0.514], ["Te", "1a", 0.4019, 0.5307, 0.0059], ["Te", "1a", 0.6158, 0.22, 0.2589], ["Te", "1a", 0.9386, 0.5652, 0.7526], ["O", "1a", 0.1096, 0.2694, 0.679], ["O", "1a", 0.1253, 0.7158, 0.0823], ["O", "1a", 0.2549, 0.6762, 0.8399], ["O", "1a", 0.273, 0.2083, 0.9313], ["O", "1a", 0.3136, 0.8567, 0.3794], ["O", "1a", 0.3415, 0.3788, 0.1802], ["O", "1a", 0.3695, 0.3622, 0.4509], ["O", "1a", 0.4174, 0.9348, 0.6151], ["O", "1a", 0.7026, 0.3593, 0.8222], ["O", "1a", 0.7766, 0.5379, 0.3232], ["O", "1a", 0.7936, 0.8501, 0.8486], ["O", "1a", 0.7872, 0.2118, 0.1036], ["O", "1a", 0.866, 0.0558, 0.4468], ["O", "1a", 0.8978, 0.6748, 0.5978]], "relaxed_in": "r²SCAN", "starting_structure": "a calculated one from the Alexandria database"}, "values": {"mean_charges_e": {"Zn": 1.41, "Te": 2.87, "O": -1.22}, "charges_of_unlike_sites_e": {"Zn1": 1.38, "Zn2": 1.37, "Zn3": 1.43, "Zn4": 1.44, "Te1": 3.31, "Te2": 2.41, "Te3": 2.43, "Te4": 3.32, "O1": -1.22, "O2": -1.24, "O3": -1.21, "O4": -1.22, "O5": -1.25, "O6": -1.24, "O7": -1.22, "O8": -1.2, "O9": -1.2, "O10": -1.23, "O11": -1.24, "O12": -1.26, "O13": -1.18, "O14": -1.19}, "mean_basin_volumes_Å3": {"Zn": 10.0, "Te": 14.1, "O": 14.2}}, "ground_state": {"method": "r²SCAN", "program": "our DFT code", "energy_above_hull_meV_per_atom": 85, "magnetic_order": "none"}, "run_times": {"this_property": ["Our DFT code, r²SCAN single point with Bader charges (22 atoms, 140 k-points): 29 s on 16 vCPUs (AMD EPYC)."]}}